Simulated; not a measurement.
{"material": "amorphous Ge₁₆S₅₀Te₃₄", "nominal_atomic_percent": {"Ge": 16.0, "S": 50.0, "Te": 34.0}, "how_its_cells_were_made": "A learned potential (a NEP) cooled 6 melts of about 100 atoms (starting temperature 1200 K) at 0.7 K/ps, under 0.3 GPa, and another, PET-MAD, annealed them. VASP, in r²SCAN+rVV10 without spin, then relaxed each glass's atoms and volume at 0 K. The melts were cooled under a load, which was chosen to bring six trial glasses near their measured densities. So fast a quench leaves more disorder than a real glass has, and the composition may really crystallise or unmix.", "cell": "Number 2 of 6. One cell's values scatter about the glass's.", "atoms_in_the_cell": {"Ge": 16, "S": 50, "Te": 34}, "structure": {"method": "A learned potential's quench, last relaxed in r²SCAN+rVV10 by our DFT code.", "cubic_cell_side_angstrom": 14.568, "positions_angstrom": {"Ge": [[1.77, 13.13, 7.47], [10.54, 2.46, 5.58], [5.59, 0.87, 4.02], [13.86, 10.86, 8.07], [4.46, 0.53, 8.85], [8.23, 2.87, 3.17], [11.53, 3.2, 2.41], [6.07, 3.88, 5.6], [14.4, 1.32, 2.13], [4.49, 4.01, 8.66], [0.1, 4.66, 2.34], [1.93, 2.97, 14.35], [0.98, 12.15, 10.76], [2.16, 13.94, 4.21], [4.11, 2.42, 11.77], [11.55, 2.44, 8.28]], "S": [[3.03, 11.95, 4.33], [0.76, 13.9, 2.44], [6.69, 0.28, 8.67], [3.63, 1.56, 0.25], [6.4, 13.39, 3.97], [0.78, 13.87, 9.32], [3.03, 11.33, 10.92], [11.15, 1.76, 10.39], [10.3, 5.32, 10.93], [0.08, 1.78, 14.51], [11.87, 0.29, 13.6], [2.17, 3.48, 12.18], [9.26, 1.23, 4.28], [14.52, 6.47, 3.65], [5.16, 2.39, 13.73], [11.4, 5.32, 12.66], [11.52, 4.1, 4.44], [10.93, 13.22, 14.35], [9.52, 3.38, 1.42], [13.55, 3.45, 8.35], [9.81, 3.54, 7.41], [3.43, 1.17, 3.76], [9.58, 7.04, 8.23], [10.61, 10.3, 9.35], [3.72, 0.38, 10.96], [12.97, 9.0, 7.19], [6.02, 13.43, 0.28], [6.31, 1.7, 5.95], [1.35, 10.96, 7.16], [4.05, 4.3, 4.73], [0.54, 2.87, 3.57], [7.21, 8.02, 5.91], [12.74, 4.61, 1.18], [3.99, 13.28, 7.64], [2.83, 5.45, 9.04], [12.67, 12.25, 0.6], [11.79, 0.95, 6.6], [12.7, 12.67, 7.54], [0.88, 14.48, 5.95], [7.83, 4.66, 4.47], [14.07, 10.54, 10.26], [5.57, 3.54, 10.55], [1.72, 4.96, 0.81], [11.87, 9.95, 12.72], [3.41, 2.25, 7.85], [6.25, 4.88, 7.57], [6.35, 2.11, 2.3], [12.2, 1.07, 2.43], [0.41, 13.1, 12.67], [11.86, 10.83, 1.75]], "Te": [[7.75, 12.02, 14.01], [14.45, 6.93, 10.83], [10.8, 7.72, 10.17], [6.03, 10.24, 12.65], [7.55, 14.51, 10.9], [8.74, 9.22, 7.37], [3.81, 12.36, 13.02], [7.27, 6.08, 12.58], [13.08, 14.29, 11.59], [11.15, 11.92, 5.75], [10.06, 8.19, 3.51], [4.12, 7.29, 10.01], [3.28, 10.23, 0.3], [10.62, 9.15, 0.08], [0.84, 6.0, 5.87], [4.3, 6.93, 1.82], [8.86, 10.61, 3.5], [8.5, 6.89, 1.48], [10.23, 11.34, 11.48], [13.21, 5.7, 7.55], [12.83, 9.93, 4.95], [14.21, 8.32, 14.55], [8.88, 2.31, 11.03], [6.75, 9.95, 9.41], [6.42, 8.63, 1.65], [8.46, 8.58, 12.39], [13.63, 4.62, 11.99], [4.81, 12.4, 2.38], [4.56, 9.62, 7.9], [6.52, 10.25, 5.33], [1.63, 8.18, 12.63], [0.81, 10.37, 1.48], [4.59, 6.72, 12.83], [4.05, 6.7, 4.6]]}}, "density": {"method": "The volume that VASP's r²SCAN+rVV10 gave after the learned potential's quench.", "known_error": "It was about 4% under the measured density in 32 chalcogenide glasses and films.", "g_per_cm3": 3.82}, "thermal_conductivity": {"method": "Calculated by the harmonic theory of Allen and Feldman, in r²SCAN+rVV10 without spin, by our plane-wave PAW DFT code. That relaxed the cell's atoms again at its volume, to 0.003 eV/Å, and found its force constants by perturbation theory, at 300 eV and Γ. They were interpolated to 4×4×4 wavevectors. The long-ranged forces of the Born charges are left out in this cell, where the filled and empty levels at that k-point, which may be a defect's, lie within 0.5 eV, and the levels there are smeared by 0.05 eV. A mode's diffusivity sums its couplings to the others by the heat flux, and we gave that sum's delta function a Gaussian's standard deviation of 0.46 meV, which is four spacings of the lower half of the modes. The modes have Bose–Einstein statistics, and the structure is frozen at every temperature. Anharmonicity, the long free paths of sound waves, any electrons' heat and a film's interfaces are left out.", "known_error": "It usually reads low, and it failed its check on changes. For about 35 chalcogenide glasses and films at room temperature, it gave a median of about 0.75 of the measured value, and 0.6 to 1.15 for eight in ten. Most bulk selenides read about 0.7, as did Ge₂Sb₂Te₅, the best-measured film, while one laboratory's films and two Te-rich glasses mostly read high. It followed the changes among bulk Ge–Ga–Se glasses, but among like tellurides it did worse than assuming none. Other temperatures are unchecked, and many such glasses soften or crystallise below 600 K.", "cautions": ["Some of these results are doubtful; see the notes after them."], "at_300_k_w_per_m_k": 0.154, "along_x_y_and_z_at_300_k_w_per_m_k": [0.182, 0.0932, 0.187], "by_temperature_w_per_m_k": {"100 K": 0.135, "150 K": 0.145, "200 K": 0.15, "250 K": 0.152, "300 K": 0.154, "400 K": 0.156, "500 K": 0.157, "600 K": 0.157}, "notes_on_the_results": {"cautions": ["In this cell, some interpolated modes away from Γ are imaginary, and are left out."]}}, "run_times": ["r²SCAN+rVV10 relaxation, perturbation theory and Allen–Feldman sums in our DFT code (100 atoms): 724 s on 16 vCPUs (AMD EPYC)."]}